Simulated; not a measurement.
{"formula": "Tl2TaF7", "space_group": "C2/c", "property": "relaxed structure and formation energy", "method": {"name": "r²SCAN", "program": "our DFT code", "known_error": "On oxides and halides in our tests, it missed measured formation enthalpies by 0.07 eV per atom and volumes by 1% on average. Its competing phases and elements may have used any of our builds. Put on one zero, their energies agreed within 0.13 meV per atom in nine of ten, but about one magnetic run in fifty ended in another state."}, "notes": ["The values with spin–orbit coupling rest on a further run, with no atom moved. All the others leave it out. In our tests on six compounds, our DFT code and VASP differed by 0.01 eV per atom on average in the coupling's effect on the formation energy.", "The hull is built from a list of measured and predicted phases of these elements, in the same method. Most of those were relaxed by a learned potential and then loosely by DFT, which in a few left the potential's cell as it was.", "In our tests the cohesive energies of 22 transition metals missed by 0.4 eV per atom on average, and a compound carries its elements' errors in proportion.", "Without spin–orbit coupling, which lowers free atoms of Tl, Pb, Bi and Po, the cohesive energy is too high.", "A label such as F1 counts that element's sites, in the structure's order.", "The formation energy is relative to hcp Tl, bcc Ta and F₂ molecules.", "The gap of a halide in r²SCAN is typically 25 to 35% too narrow, by our tests.", "With spin–orbit coupling a gap in r²SCAN is usually too narrow, so it needn't be nearer the real one than the gap without."], "caution": "Some of these results are doubtful; see the notes after them.", "values": {"formation_energy_eV_per_atom": -2.962, "energy_above_hull_meV_per_atom": 10, "cohesive_energy_eV_per_atom": 4.79, "band_gap_eV": 4.81, "gap_is_direct": false, "least_direct_gap_eV": 4.94, "density_g_per_cm3": 7.06, "volume_Å3_per_atom": 16.99, "magnetic_order": "none", "formation_energy_with_spin_orbit_eV_per_atom": -2.92, "band_gap_with_spin_orbit_eV": 4.65, "least_direct_gap_with_spin_orbit_eV": 4.78, "dimensions_of_bonding": 3, "is_polar": false, "nearest_neighbours_Å": {"Ta–F": 1.94, "Tl–F": 2.7}, "neighbours": {"Tl": "7 F at 2.70 to 2.91 Å [1 more F at 3.34 Å]", "Ta": "7 F at 1.94 to 2.02 Å", "F1": "1 Ta at 2.02 Å and 2 Tl at 2.70 Å", "F2": "1 Ta at 1.94 Å and 2 Tl at 2.81 and 2.91 Å", "F3": "1 Ta at 1.98 Å and 2 Tl at 2.76 and 2.90 Å", "F4": "1 Ta at 1.95 Å and 2 Tl at 2.88 and 2.89 Å"}, "shortest_distances_of_other_pairs_Å": {"Tl–Ta": 3.88, "Tl–Tl": 3.94}, "lowest_mixture_of_other_formulas": [{"formula": "Tl3TaF8", "space_group": "P6_3mc", "share_of_atoms": 0.6, "formation_energy_eV_per_atom": -2.798, "structure_is_by_analogy": true}, {"formula": "TlTaF6", "space_group": "R-3", "share_of_atoms": 0.4, "formation_energy_eV_per_atom": -3.209, "structure_is_by_analogy": true}], "energy_above_that_mixture_meV_per_atom": 0}, "structure": {"cell": {"a": 14.087, "b": 6.923, "c": 9.324, "beta": 131.62}, "sites": [["Tl", "8f", 0.1711, 0.0411, 0.2513], ["Ta", "4e", 0, 0.5714, 0.25], ["F", "4e", 0, 0.8636, 0.25], ["F", "8f", 0.0781, 0.367, 0.0115], ["F", "8f", 0.1085, 0.3429, 0.3923], ["F", "8f", 0.1563, 0.3645, 0.8054]], "relaxed_in": "r²SCAN", "before_relaxation": {"source": "a calculated one from the Alexandria database", "space_group": "C2/c", "cell": {"a": 14.276, "b": 7.13, "c": 10.004, "beta": 131.2}, "sites": [["Tl", "8f", 0.1779, 0.0627, 0.2667], ["Ta", "4e", 0, 0.5952, 0.25], ["F", "4e", 0, 0.8808, 0.25], ["F", "8f", 0.0862, 0.354, 0.0003], ["F", "8f", 0.1104, 0.3707, 0.3724], ["F", "8f", 0.1471, 0.3406, 0.7791]]}}, "notes_on_the_results": {"notes": ["DFT reaches this structure both by itself and after a learned potential has taken the relaxation's first steps. No distortion of lower symmetry was looked for, except any that an order of spins or orbitals brings, so the crystal may be unstable against one.", "Through its 7 F, Tl shares edges with 3 Tl and 2 Ta, and corners with 1 Tl and 3 Ta. Through its 7 F, Ta shares edges with 4 Tl, and corners with 6 Tl.", "The crystal lies 10 meV per atom above another structure of this formula, one built by analogy with a form of K₂TaF₇, in space group P2_1/c. That structure has a formation energy of −2.973 eV per atom and 17.6 Å³ per atom, and is listed with 40 atoms in its primitive cell. On its own mesh of k-points, that structure's gap is 5.1 eV in r²SCAN.", "No moments survive from a start with parallel spins.", "The band gap is indirect, from a point near k = (0.63, 0, −0.42) to a point near k = (0.55, 0, −0.06). At their nearest, the two edges' k-points lie 0.30 Å⁻¹ apart. The least direct gap lies at a point near k = (0.5, 0.06, −0.17). Here k is in the reciprocal axes of the conventional cell."]}, "run_times": {"relaxation_and_ground_state": ["The learned potential PET-MAD, first guess at the structure, which DFT may not use (20 atoms): 13 s on 4 vCPUs (Intel Xeon).", "Our DFT code, r²SCAN single point, 2 runs (20 atoms): 11 s (24 k-points) and 13 s (36 k-points, spin-polarised) on 4 vCPUs.", "Our DFT code, r²SCAN single point (20 atoms, 36 k-points, spin-polarised): 12 s on 16 vCPUs (Intel Xeon).", "Our DFT code, r²SCAN relaxation, 4 runs (20 atoms): from 7 s (36 k-points, 9 steps) to 19 s (135 k-points, 2 steps) on 16 vCPUs, summing to 50 s.", "Our DFT code, r²SCAN single point with band energies, 2 runs (20 atoms, 36 k-points): 7 s (bands at 68 k-points) and 11 s (bands at 41 k-points) on 16 vCPUs.", "Our DFT code, r²SCAN+SOC single point with band energies, 2 runs (20 atoms, 24 k-points): 19 s (bands at 14 k-points) and 24 s (with a search for the band edges over many further k-points) on 16 vCPUs (Intel Xeon).", "Together these used 35 vCPU-minutes."]}}